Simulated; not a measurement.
{"formula": "BiFeO3", "space_group": "R-3", "property": "orbital make-up of the electronic states", "method": {"name": "r²SCAN+U (U = 2.5 eV on Fe), with Löwdin's projections of the states", "program": "our DFT code", "known_error": "In our tests on eleven compounds of Cr to Ni, VASP's U, which acts on other orbitals than our DFT code's, gave the d states 1 to 9 points more of the valence edge, in one made the lowest empty state another band's, and moved the d states' centre up by up to 0.4 eV and the anion's p down by up to 0.6 in the five where those were compared, while another choice of orbitals often changes a share by 10 to 60% of itself."}, "notes": ["Our DFT code projects the states on free atoms' orbitals, made orthogonal by Löwdin's method, and our own script averages over energy, so counts and shares are approximate.", "A shell's centre is the mean energy of the middle 80% of its filled states, over all its element's atoms, and its marks are the means around their 10% and 90% points. Its count includes its share of the bonds, so a formally empty shell has one too.", "What a shell has below the lowest energy that is counted, as in the 2s bands of N, O and F, is left out, so its count can be short.", "Energies are from the valence-band top, and states are counted down to −12 eV, or −17 for Bi 6s. A shell may have gaps between its marks, so its centre is a mean and needn't be a level. Weight in a distant band can pull a mark far out, and the centre too.", "The U lowers the filled states of the shell that it acts on and raises the empty ones, so these figures depend on its size.", "The shares of the highest filled and the lowest empty state are means over any states that are degenerate with them. Those within 0.3 eV can differ, since a flatter band nearby can outweigh that state.", "The rest of the states lies in shells that aren't named, such as most elements' outer s, or in no orbital, as between the atoms. Most metals' empty p shells aren't projected on, so their neighbours' counts and shares take in part of that weight.", "These states are calculated without spin–orbit coupling, which would split Bi 6p.", "The remaining notes are on the crystal's structure and ground state.", "In our tests on oxides, the gap in r²SCAN with a U missed measured ones by 0.5 eV on average, and was about as often too wide as too narrow.", "r²SCAN+U can choose the wrong magnetic order, or give one to a crystal that really has none."], "caution": "The crystal's structure or ground state is in some doubt; see the notes after the results.", "values": {"filled_shells": {"Bi 6s": {"electrons_per_atom": 1.6, "centre_eV": -8.62, "lower_mark_eV": -9.9, "upper_mark_eV": -2.0}, "Bi 6p": {"electrons_per_atom": 1.5, "centre_eV": -3.38, "lower_mark_eV": -5.7, "upper_mark_eV": -1.1}, "Fe 3d": {"electrons_per_atom": 5.6, "centre_eV": -5.77, "lower_mark_eV": -6.9, "upper_mark_eV": -2.0}, "O 2p": {"electrons_per_atom": 5.1, "centre_eV": -2.69, "lower_mark_eV": -5.8, "upper_mark_eV": -0.8}}, "shares_within_0.3_eV_of_the_valence_band_top_percent": {"O 2p": 72, "Fe 3d": 16, "Bi 6p": 6, "Bi 6s": 3, "the rest": 3}, "shares_within_0.3_eV_of_the_conduction_band_bottom_percent": {"Fe 3d": 80, "Bi 6p": 11, "O 2p": 6, "the rest": 3}, "shares_of_the_highest_filled_state_percent": {"O 2p": 76, "Fe 3d": 15, "Bi 6p": 3, "Bi 6s": 3, "the rest": 3}, "shares_of_the_lowest_empty_state_percent": {"Fe 3d": 80, "Bi 6p": 13, "O 2p": 4, "Bi 6s": 1, "the rest": 3}}, "structure": {"cell": {"a": 5.206, "c": 19.946}, "sites": [["Bi", "6c", 0, 0, 0.1047], ["Fe", "6c", 0, 0, 0.3337], ["O", "18f", 0.0007, 0.3541, 0.9444]], "relaxed_in": "r²SCAN+U (U = 2.5 eV on Fe)", "starting_structure": "a calculated one from the Open Quantum Materials Database"}, "ground_state": {"method": "r²SCAN+U", "program": "our DFT code", "energy_above_hull_meV_per_atom": 72, "magnetic_order": "antiferromagnetic"}, "notes_on_the_results": {"notes": ["The remaining notes are on the crystal's structure and ground state.", "The crystal's relaxation moved far from the starting structure.", "Another structure of this formula, a measured one (COD 2102909) in space group R3c, lies 69 meV per atom below the crystal."]}, "run_times": {"this_property": ["Our DFT code, r²SCAN+U single point with density of states (20 atoms, 60 k-points, 756-point k-mesh for the density of states, spin-polarised): 84 s on 16 vCPUs (AMD EPYC)."]}}